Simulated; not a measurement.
{"formula": "SrLa2Fe2O7", "space_group": "I4mm", "property": "surface energy and band edges", "of": {"face": "(1 0 7)", "terminations": ["half a plane of O, with O at 0.35 Å and SrO at 0.82 Å beneath it as cut", "half a plane of O, with La at 0.17 Å and FeO at 0.40 Å beneath it as cut"]}, "method": {"name": "r²SCAN+U (U = 2.5 eV on Fe) on a slab", "program": "dft"}, "notes": ["The cut leaves half of one plane on each side, and a face that ends in a whole plane can have very different values.", "The slab's two sides differ, so its energy and stress are their means, and any pair of numbers is in the order of the terminations.", "With a U, the d or f electrons at a face may have several states, and no other was sought.", "The slab is bare and stoichiometric. A learned potential (PET-OMat) chose its cut.", "The remaining notes are on the crystal's structure and ground state.", "In our tests on oxides, the gap in r²SCAN with a U missed measured ones by 0.5 eV on average, and was about as often too wide as too narrow.", "r²SCAN+U can choose the wrong magnetic order, or give one to a crystal that really has none."], "caution": "Some of these results are doubtful; see the notes after them.", "structure": {"cell": {"a": 3.905, "c": 20.406}, "sites": [["Sr", "2a", 0, 0, 0], ["La", "2a", 0, 0, 0.177], ["La", "2a", 0, 0, 0.3654], ["Fe", "2a", 0, 0, 0.5821], ["Fe", "2a", 0, 0, 0.7787], ["O", "2a", 0, 0, 0.4805], ["O", "2a", 0, 0, 0.683], ["O", "2a", 0, 0, 0.882], ["O", "4b", 0, 0.5, 0.0903], ["O", "4b", 0, 0.5, 0.2815]], "relaxed_in": "r²SCAN+U (U = 2.5 eV on Fe)", "starting_structure": "a calculated one from the Materials Project", "slab": {"atoms": 192, "thickness_A": 18.7, "surface_cell": {"a": 7.81, "b": 17.17, "gamma": 83.5}}}, "values": {"mean_surface_energy_J_per_m2": null, "ionisation_energy_eV": null, "electron_affinity_eV": null}, "ground_state": {"method": "r²SCAN+U", "program": "dft", "energy_above_hull_meV_per_atom": 31, "magnetic_order": "antiferromagnetic"}, "notes_on_the_results": {"notes": ["As cut, the slab has an electric field inside, from a polar cut or from charge that passes between its sides, and it wasn't relaxed. Another termination of this face needn't have one. Such a field tilts a slab's levels, and makes its energy depend on its thickness. So its figures are unreliable, and none is given as a value.", "The cut breaks 16.5 La–O (2.35 to 2.89 Å), 7.5 Fe–O (1.95 to 2.11 Å) and 7.5 Sr–O (2.41 to 2.79 Å) bonds per nm², for the two new faces together."], "on_the_method": {"known_error": "None applies, since it gives no value."}}, "run_times": {"this_property": ["The learned potential PET-OMat, first guess at the structure, which DFT may not use (24 atoms): 8 s on 4 vCPUs (Intel Xeon).", "The learned potential PET-OMat, screening and relaxations of candidate slabs, 10 runs: from 8 s (at most 96 atoms) to 9.6 min (at most 96 atoms, 9 faces) on 16 vCPUs, summing to 36 min.", "r²SCAN+U single point, 11 runs (spin-polarised, cell with vacuum): from 8.6 min (216 atoms, 8 k-points) to 2.2 h (192 atoms, 28 k-points) on 32 vCPUs (Intel Xeon), summing to 8.9 h.", "r²SCAN+U single point, 3 runs (24 atoms, spin-polarised): from 78 s (40 k-points) to 1.7 min (42 k-points) on 4 vCPUs (Intel Xeon), summing to 4.5 min.", "r²SCAN+U single point, 22 runs (spin-polarised): from 28 s (24 atoms, 66 k-points) to 28 min (192 atoms, 6 k-points, cell with vacuum) on 16 vCPUs (Intel Xeon), summing to 3.5 h.", "r²SCAN+U relaxation in a fixed cell, 5 runs (spin-polarised, cell with vacuum): from 5.7 min (72 atoms, 6 k-points, 8 steps) to 43 min (216 atoms, 3 k-points, 8 steps) on 16 vCPUs (Intel Xeon), summing to 96 min.", "r²SCAN+U relaxation in a fixed cell (216 atoms, 6 k-points, spin-polarised, cell with vacuum, 9 steps): 23 min on 32 vCPUs (Intel Xeon).", "r²SCAN+U single point with band energies, 2 runs (216 atoms, 8 k-points, bands at 11 k-points, spin-polarised, cell with vacuum): 25 to 33 min each on 32 vCPUs (Intel Xeon).", "r²SCAN+U single point with band energies (24 atoms, 20 k-points, bands at 1 k-point, spin-polarised): 40 s on 4 vCPUs (Intel Xeon).", "r²SCAN+U single point with band energies (120 atoms, 12 k-points, bands at 22 k-points, spin-polarised, cell with vacuum): 15 min on 16 vCPUs (Intel Xeon).", "HSE06 single point with band energies (24 atoms, 20 k-points, bands at 7 k-points, spin-polarised): 2.5 min on 16 vCPUs (Intel Xeon).", "HSE06 single point, 2 runs (144 atoms, 3 k-points, spin-polarised, cell with vacuum): 16 to 19 min each on 32 vCPUs (Intel Xeon).", "HSE06 single point (72 atoms, 6 k-points, spin-polarised, cell with vacuum): 18 min on 16 vCPUs (Intel Xeon).", "r²SCAN+U single point, out of memory (264 atoms, 20 k-points, spin-polarised, cell with vacuum): 16 s on 32 vCPUs (Intel Xeon).", "Together these used 449 vCPU-hours.", "These runs were for 9 cuts of its faces together."]}}